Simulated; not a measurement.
{"formula": "TiPtSn", "space_group": "F-43m", "property": "relaxed structure and ground state", "method": {"name": "r²SCAN", "program": "VASP 6.6.1", "in_general": "The crystal is relaxed with density functional theory in VASP, a plane-wave PAW code, using r²SCAN, a meta-GGA functional, with spin. DFT starts from a learned potential's guess (PET-MAD or PET-OMat) where that lies near the starting structure, and from the starting structure too where the guess goes far. A few collinear magnetic orders are tried wherever a moment survives, and the relaxation keeps the starting symmetry unless such an order lowers it. All this is at 0 K, for perfectly ordered crystals, without zero-point energy, spin–orbit coupling, a Hubbard U or long-range dispersion forces. VASP gives the energies, forces and stresses, and our own optimiser moves the atoms and the cell, with the stress corrected for the finite cutoff."}, "structure": {"cell": {"a": 6.19}, "sites": [["Ti", "4a", 0, 0, 0], ["Pt", "4c", 0.25, 0.25, 0.25], ["Sn", "4b", 0.5, 0.5, 0.5]], "relaxed_in": "r²SCAN", "starting_structure": "a measured one from the Crystallography Open Database", "before_relaxation": {"space_group": "F-43m", "cell": {"a": 6.16}, "sites": [["Ti", "4a", 0, 0, 0], ["Pt", "4c", 0.25, 0.25, 0.25], ["Sn", "4b", 0.5, 0.5, 0.5]]}}, "values": {"volume_Å3_per_atom": 19.76, "density_g_per_cm3": 10.13, "formation_energy_eV_per_atom": -0.935, "cohesive_energy_eV_per_atom": 5.45, "band_gap_eV": 0.98, "least_direct_gap_eV": 1.66, "magnetic_order": "none"}, "measured": ["Measured at an unlisted temperature: a = 6.160 Å (Palstra et al., Journal of Magnetism and Magnetic Materials 67, 331, 1987; COD 1522660). The relaxed volume is 1.5% larger."], "notes_on_the_results": {"notes": ["Relaxed TiPtSn: space group F-43m, 3 atoms in the primitive cell, 19.76 Å³ per atom, 10.13 g/cm³", "Neighbours: Ti has 4 Pt at 2.68 Å and 6 Sn at 3.09 Å. Pt has 4 Ti at 2.68 Å and 4 Sn at 2.68 Å. Sn has 4 Pt at 2.68 Å and 6 Ti at 3.09 Å.", "Formation energy: −0.935 eV per atom, from ω-Ti (space group P6/mmm, lower in r²SCAN than its usual form), fcc Pt (space group Fm-3m) and grey Sn (space group Fd-3m).", "Cohesive energy: 5.45 eV per atom, from free atoms. The elements' own are Ti 4.67, Pt 5.65, Sn 3.22. These all leave out spin–orbit coupling, which usually lowers a free atom's energy more than a bound one's, and so would probably lower the crystal's cohesive energy by up to about 0.29 eV per atom.", "Magnetism: no moments survive from a start with parallel spins.", "Band gap (r²SCAN): 0.98 eV, indirect, from Γ to X. The least direct gap is 1.66 eV, at a point near k = (0.29, 0.29, 0). Here k is in the reciprocal axes of the conventional cell."]}, "run_times": {"this_calculation": ["VASP, r²SCAN single point, 2 runs (3 atoms): 27 s (5×5×5 k-mesh, spin-polarised, light settings) and 36 s (7×7×7 k-mesh) on 4 vCPUs (Intel Xeon).", "The learned potential PET-OMat, finite-difference Hessian to precondition DFT's relaxation (3 atoms): 12 s on 4 vCPUs (AMD EPYC).", "VASP, r²SCAN relaxation (3 atoms, 5×5×5 k-mesh, 1 step): 24 s on 4 vCPUs (Intel Xeon).", "VASP, r²SCAN single point with band energies (3 atoms, 6×6×6 k-mesh, bands at 61 k-points): 59 s on 4 vCPUs (Intel Xeon).", "Together these used 11 vCPU-minutes."]}}